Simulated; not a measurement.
{"fragment": "SiI2OH", "formula": "SiHOI2", "face": "CsCl-type RuSi(110)", "about": "Part of a network of reactions for the thermal atomic layer deposition of RuSi on itself. The slab was cut from the crystal at rev-vdW-DF2's lattice (a = 2.931 Å), and is 6.3 Å thick, with its lowest 50% of atoms held and Ru and Si outermost. In rev-vdW-DF2 it had the lowest surface energy of 8 endings of 5 low-index faces that aren't polar, each in its smallest cell, at chemical potentials midway between those of the film's equilibria with its two neighbouring solids. In rev-vdW-DF2's tests of this slab with Cl, CO and an adatom, a finer k-mesh than the energies' moved an energy of adsorption by up to 0.03 eV (1.5%), a wider cell (where the site was the same) by 0.02 eV (1.1%), and more held layers by 0.04 eV (2.2%), where the percentages are of those energies' mean size. The film is taken to be this form of the crystal, though it may grow in another, or be amorphous.", "method": "Plane-wave PAW DFT. rev-vdW-DF2 made the structures and vibrations, from starts that learned potentials proposed, and r²SCAN+rVV10, optB88-vdW and RPBE are single points on those structures. optB88-vdW is close kin to rev-vdW-DF2, so their agreement shows little, and RPBE has no dispersion, so it binds large fragments too weakly. A star marks what is adsorbed. Each fragment is alone in its cell on a clean face, where a film that grows is crowded and rough. Energies are electronic, with no zero-point energy unless they say so. The slab is Ru32Si32, with its lowest 32 atoms held, in a cell of 0.97 nm² by 22.5 Å, with a dipole correction. Its k-mesh is 2×2 shifted for structures and 3×3 for energies, which are extrapolated from a Gaussian smearing of 0.2 eV. Each energy had a search for lower electronic states. rev-vdW-DF2's also tested for a magnet, and the other methods have spin only where it found one. Free molecules and solids were relaxed in rev-vdW-DF2 too, in cells and meshes of their own, and each method has one cutoff for them and the slab. Atoms count as bonded within 1.22 times the sum of their covalent radii plus 0.1 Å, and hollows of different stacking aren't told apart. Wavenumbers are with the slab held still, so by the reduced mass the stretch of a bond to one of its atoms is too low, by up to about half where that atom is much the lighter.", "search": "The learned potential PET-MAD relaxed 112 starts, which were made by docking it at random sites. It then tried 64 changes to the lowest. Another learned potential relaxed 144 more starts. DFT relaxed 3 of the proposed structures.", "known_errors": ["Against 9 binding energies of H, O and small molecules on Ru, Rh and Ir, derived from measurements, the mean absolute error was 0.33 eV (29% of the mean size) in rev-vdW-DF2, 0.49 (43%) in r²SCAN+rVV10, 0.33 (29%) in optB88-vdW and 0.29 (25%) in RPBE. In rev-vdW-DF2, all of them were too strong. RPBE's error is mostly that of NH₃ and two alkanes, which it binds too weakly or not at all. In rev-vdW-DF2, 7 differences between them of over 0.2 eV (0.61 on average) were 25% off, and 100% had the right sign. So rev-vdW-DF2 missed our pass mark (0.2 eV and 25%, with differences under 50% off and 85% right in sign). Trends between faces are barely tested. No measured case had a halogen, a precursor or a large ligand, or was on Mo or a compound.", "A random 75 early fragments were searched again, about three times as hard and from another seed. In rev-vdW-DF2 that found a state over 0.1 eV lower (3% of a mean formation energy) in 6 of them, by at most 0.8 eV. The larger ones among them had had about 50 to 65 starts on PET-MAD, where later ones have 112."], "first_starts_that_became_something_else_on_PET-MAD": {"SiIOH* + I*": 7, "SiOH* + 2 I*": 2, "OH* + 2 I* + Si*": 1}, "formation_energy_eV": {"reaction": "H2O(g) + SiH4(g) + 2 HI(g) → SiI2OH* + 3.5 H2(g)", "rev-vdW-DF2": -4.39, "r²SCAN+rVV10": -4.58, "optB88-vdW": -4.38, "RPBE": -2.83, "range": "1.75 eV, 43% of their mean size (0.20 eV without RPBE)", "signs": "agree"}, "in_rev-vdW-DF2": {"bonded": "Si to 1 Ru; I to 1 Ru (×2)", "bonds_to_the_slab_Å": {"Si3–Ru(s)": [2.31], "I4–Ru(s)": [2.8], "I5–Ru(s)": [2.84]}, "own_bonds_Å": {"O1–H2": 0.97, "O1–Si3": 1.65, "Si3–I4": 2.79, "Si3–I5": 2.61}, "bader_charge_e": 0.1, "bader_charges_e": {"O1": -1.38, "H2": 0.58, "Si3": 1.5, "I4": -0.28, "I5": -0.32}, "work_function_eV": {"clean": 5.14, "with_it": 4.84}, "d_band_centre_of_the_bonded_atoms_when_clean_eV": -1.33, "largest_move_of_a_slab_atom_Å": 0.16, "wavenumbers_cm-1": "33 43 55 73 86 102 114 136 185 194 246 322 773 869 3678", "poses_and_their_eV_above_it_on_the_structures_mesh": [["Si to 1 Ru; I to 1 Ru (×2)", 0.0], ["Si to 1 Ru; I to 1 Ru (×2)", 0.02], ["Si to 1 Ru; I to 1 Ru", 0.27]], "structure_Å": "O1 0.00 0.00 3.56; H2 0.76 0.59 3.44; Si3 -0.86 -0.33 2.19; I4 -3.04 1.35 2.64; I5 -1.95 -2.62 2.80; Ru(s) -0.27 -0.47 -0.04; Ru(s) -3.61 1.89 -0.04; Ru(s) -1.93 -2.90 -0.03"}, "run_times": ["a search for a fragment's poses with the learned potential PET-MAD (69 atoms): 406 s on 16 vCPUs (AMD EPYC).", "relaxations with a learned potential, and not DFT (69 atoms): 19 s on one shared H100.", "rev-vdW-DF2 relaxation of a slab, 4 runs (64 to 69 atoms): 22 to 107 s each on 16 vCPUs (AMD EPYC).", "rev-vdW-DF2 single point on a slab, with a search for lower electronic states, 3 runs (64 to 69 atoms): 13 to 156 s each on 16 vCPUs (AMD EPYC).", "r²SCAN+rVV10 single point on a slab, with a search for lower electronic states, 2 runs (64 to 69 atoms): 57 to 116 s each on 16 vCPUs (AMD EPYC).", "optB88-vdW single point on a slab, with a search for lower electronic states, 2 runs (64 to 69 atoms): 25 to 38 s each on 16 vCPUs (AMD EPYC).", "RPBE single point on a slab, with a search for lower electronic states, 2 runs (64 to 69 atoms): 15 to 49 s each on 16 vCPUs (AMD EPYC).", "rev-vdW-DF2 force constants of an adsorbate by finite differences in the DFT code (69 atoms): 301 s on 16 vCPUs (AMD EPYC)."]}